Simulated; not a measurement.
{"material": "amorphous B₃₉Al₂₄Si₂₄P₁₃ oxide", "family": "silicate glasses and oxynitrides", "design": {"base": "B", "second": "Al", "second_percent": 24, "third": "Si", "third_percent": 24, "fourth": "P", "fourth_percent": 13, "nitrogen": 0}, "nominal_atomic_percent": {"Al": 8.73, "B": 14.18, "O": 63.64, "P": 4.73, "Si": 8.73}, "method": "The learned potential PET-MAD-S 1.6 cooled 6 melts of about 101 atoms (starting temperature 3800 to 4400 K) at 110 to 120 K/ps, with its pressure corrected to DFT's, to 45% of their starting temperature, and then to 300 K in a few ps. r²SCAN+rVV10 then relaxed each glass's atoms and volume at 0 K. Springs kept the hot anions from pairing. So fast a quench leaves more disorder than a real glass has, and the composition may really crystallise or unmix. VASP then calculated the cells in r²SCAN+rVV10 at one k-point, without spin. A cell counts as relaxed if no force is over 0.15 eV/Å. A learned potential proposes how the ions follow a strain or a field, and directions in which it slides are pinned. That can leave one cell's modulus a fifth too high. The moduli are Voigt's averages, an upper bound. Neighbours are counted within 1.32 times the cation's usual distance to its three nearest anions, and their means are over the cations. The mean bond length averages each kind of bond's median. The formation energy is from the elements' crystals and molecules, whose runs had their own cutoff and k-meshes, with no correction. The electrons' responses are plain r²SCAN's. The spectrum is of independent electrons on a finer mesh, with the empty bands raised by HSE06's shift. Tauc's line is fitted where α is 30,000 to 200,000 per cm, and no gap is given where it ends well below the cells' lowest transitions. The index is at 633 nm, from ε∞ in a finite field, with that spectrum's dispersion.", "check_against_measurements": {"summary": "Against measurements on dense films and bulk glasses of oxides and oxynitrides, this method's mean error, and its root-mean-square error in a change, were: density 1% low and 5% (45 cases); Young's modulus 18% low and 21% (29 cases); index 1% high and 3% (34 cases); dielectric constant κ 3% low and 37% (76 cases); Tauc gap 13% low and 23% (31 cases, and 1 with no value). Over amorphous materials of all sorts, they were 1% high and 2% for 50 bond lengths, and 1% high and 13% for 53 coordination numbers. No formation energy or thermal conductivity was compared.", "properties": {"density": {"bar": "met", "least_change_taken_as_resolved": "12%"}, "Young's modulus": {"bar": "missed, with an error in a change of 21% (23% among films), against a bar of 11% and 64% for predicting no change", "least_change_taken_as_resolved": "26%"}, "refractive index": {"bar": "missed, with an error in a change of 4.1% among films, against a bar of 3.5% and 19% for predicting no change", "least_change_taken_as_resolved": "7%"}, "dielectric constant κ": {"bar": "missed, with an error in a change of 37% (45% among films), against a bar of 15% and 90% for predicting no change", "least_change_taken_as_resolved": "57%"}, "Tauc gap": {"bar": "missed, with an error in a change of 23%, against a bar of 9% and 39% for predicting no change", "least_change_taken_as_resolved": "26%"}, "mean bond length": {"bar": "missed, with an error in a change of 2.7% among films, against a bar of 2% and 22% for predicting no change", "least_change_taken_as_resolved": "4%"}, "mean coordination number": {"bar": "missed, with an error in a change of 13% (15% among films), against a bar of 10% and 69% for predicting no change", "least_change_taken_as_resolved": "17%"}}}, "density_g_per_cm3": {"mean": 2.269, "standard_error": 0.038, "cells": 6}, "youngs_modulus_gpa": {"mean": 58.782, "standard_error": 5.436, "cells": 6}, "refractive_index": {"mean": 1.496, "standard_error": 0.011, "cells": 4}, "static_dielectric_constant": {"mean": 4.385, "standard_error": 0.089, "cells": 4}, "tauc_gap_ev": {"mean": 7.374, "standard_error": 0.055, "cells": 4}, "mean_coordination": {"mean": 3.688, "standard_error": 0.016, "cells": 6}, "mean_bond_length_angstrom": {"mean": 1.564, "standard_error": 0.002, "cells": 6}, "formation_energy_ev_per_atom": {"mean": -2.757, "standard_error": 0.004, "cells": 6}, "reuss_lower_bound_on_youngs_modulus_gpa": 48.818, "neighbours": {"Al": {"O": {"number": 4.17, "median_distance_angstrom": 1.765}}, "B": {"O": {"number": 3.081, "median_distance_angstrom": 1.368}}, "O": {"Al": {"number": 0.571, "median_distance_angstrom": 1.765}, "B": {"number": 0.685, "median_distance_angstrom": 1.368}, "P": {"number": 0.3, "median_distance_angstrom": 1.528}, "Si": {"number": 0.55, "median_distance_angstrom": 1.62}}, "P": {"O": {"number": 4.0, "median_distance_angstrom": 1.528}}, "Si": {"O": {"number": 4.019, "median_distance_angstrom": 1.62}}}, "spectrum": {"note": "Near and below the gap it includes the defect states that so fast a quench leaves.", "photon_energy_ev": [6.4, 6.9, 7.4, 7.9, 8.4, 8.9, 9.4, 9.9, 10.4], "epsilon_2": [0.003, 0.011, 0.035, 0.102, 0.229, 0.41, 0.82, 1.226, 1.6]}, "notes_on_the_results": {"remarks": ["HSE06's highest filled and lowest empty levels at Γ, which may be a defect's, lie 6.50, 6.24, 6.12, 6.32 eV apart in the cells. It puts the six levels on each side of the gap 1.13 eV further apart, on average, than r²SCAN does.", "Tauc's line is fitted to the cells' mean r²SCAN spectrum of independent electrons, raised by that much, where α is 30,000 to 200,000 cm⁻¹. α first reaches 10,000 cm⁻¹ at 7.50 eV and 100,000 cm⁻¹ at 8.90 eV.", "The cells' own indices are 1.477, 1.486, 1.529, 1.493, and those cells' mean density is 2.244 g/cm³."]}, "run_times": ["melt and quench on the learned potential PET-MAD-S 1.6 (with VASP's single points, to correct its pressure), 6 runs (99 to 102 atoms): 3,291 to 8,667 s each on 4 vCPUs (AMD EPYC, Intel Xeon).", "r²SCAN+rVV10 relaxation in VASP, 6 runs (99 to 102 atoms): 279 to 1,005 s each on 16 vCPUs (AMD EPYC, Intel Xeon).", "r²SCAN response to a field in VASP, 4 runs (99 to 102 atoms): 610 to 2,086 s each on 16 vCPUs (AMD EPYC, Intel Xeon).", "r²SCAN response to a field in VASP (again, by damped steps, as the Born charges had missed their sum rule), 3 runs (101 to 102 atoms): 2,208 to 2,719 s each on 16 vCPUs (AMD EPYC).", "r²SCAN+rVV10 force constants in VASP, 4 runs (99 to 102 atoms): 442 to 895 s each on 16 vCPUs (AMD EPYC, Intel Xeon).", "r²SCAN+rVV10 elastic constants in VASP, 6 runs (99 to 102 atoms): 895 to 1,232 s each on 16 vCPUs (AMD EPYC, Intel Xeon).", "HSE06 levels in VASP, 4 runs (99 to 102 atoms): 123 to 436 s each on 16 vCPUs (AMD EPYC, Intel Xeon).", "r²SCAN optical spectrum in VASP, 4 runs (99 to 102 atoms): 363 to 629 s each on 16 vCPUs (AMD EPYC, Intel Xeon)."]}